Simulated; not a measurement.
{"formula": "HfCu6Si2", "space_group": "P4/mmm", "property": "Bader charges", "method": {"name": "r²SCAN, with Bader's analysis of the density", "program": "our DFT code", "known_error": "In our tests on over 100 crystals, our DFT code's and VASP's mean charges of an element differed by 0.01 e in the median, and by about 0.3 e at most, in perchlorates, where our DFT code's match a calculation with all the electrons."}, "notes": ["Sites are numbered by element in the order of the structure's list, and are given only where an element's atoms differ by 0.05 e or more.", "A Bader charge is not an oxidation state: in a salt it's usually smaller, and in an alloy it also counts how the atoms share the space.", "Our own script averages the atoms' charges, and gives any maximum of the density on a bond between two like atoms of a non-metal or metalloid to those atoms.", "Electrons between the atoms, as in an electride, count as an atom's unless the density has a maximum there.", "The values leave out spin–orbit coupling."], "structure": {"cell": {"a": 3.692, "c": 8.53}, "sites": [["Hf", "1a", 0, 0, 0], ["Cu", "1b", 0, 0, 0.5], ["Cu", "1d", 0.5, 0.5, 0.5], ["Cu", "4i", 0, 0.5, 0.296], ["Si", "2h", 0.5, 0.5, 0.134]], "relaxed_in": "r²SCAN", "starting_structure": "a calculated one from the Alexandria database"}, "values": {"mean_charges_e": {"Hf": 1.66, "Cu": -0.11, "Si": -0.49}, "charges_of_unlike_sites_e": {"Cu1": -0.03, "Cu2": 0.02, "Cu3": -0.17}, "mean_basin_volumes_Å3": {"Hf": 13.9, "Cu": 12.0, "Si": 15.1}}, "ground_state": {"method": "r²SCAN", "program": "our DFT code", "energy_above_hull_meV_per_atom": 48, "magnetic_order": "none"}, "run_times": {"this_property": ["Our DFT code, r²SCAN single point with Bader charges (9 atoms, 768 k-points): 38 s on 4 vCPUs (AMD EPYC)."]}}